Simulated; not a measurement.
{"formula": "CoMoF6", "space_group": "R-3", "property": "surface energy and band edges", "of": {"face": "(0 0 0 1)", "termination": "half a plane of Co, with 3 F at 1.17 Å beneath it as cut"}, "method": {"name": "r²SCAN+U (U = 2.3 eV on Co and 2.7 eV on Mo) on a slab", "program": "dft"}, "notes": ["The cut leaves half of one plane on each side, and a face that ends in a whole plane can have very different values.", "The cut breaks 13.2 Co–F (2.03 Å) bonds per nm², for the two new faces together.", "In the slab, the orbitals that have a U started from the crystal's own filling. The free atoms were slightly shaken. The outer ions' other fillings weren't searched, and one may lie lower.", "The slab is bare and stoichiometric. A learned potential (PET-OMat) chose its cut and starting positions, from which r²SCAN+U relaxed it.", "The remaining notes are on the crystal's structure and ground state.", "The gap in r²SCAN+U may be too narrow, but a U on Mo or W can also open a gap in a crystal that is really a metal.", "r²SCAN+U can choose the wrong magnetic order, or give one to a crystal that really has none."], "caution": "Some of these results are doubtful; see the notes after them.", "values": {"surface_energy_J_per_m2": null, "ionisation_energy_eV": null, "electron_affinity_eV": null}, "structure": {"cell": {"a": 5.131, "c": 14.027}, "sites": [["Co", "3a", 0, 0, 0], ["Mo", "3b", 0, 0, 0.5], ["F", "18f", 0.0103, 0.3758, 0.2501]], "relaxed_in": "r²SCAN+U (U = 2.3 eV on Co and 2.7 eV on Mo)", "starting_structure": "a guess, made by putting other elements into another crystal's structure, and relaxing or resizing it with learned potentials", "slab": {"atoms": 48, "thickness_A": 14.0, "surface_cell": {"a": 5.13, "b": 8.89, "gamma": 90.0}}}, "ground_state": {"method": "r²SCAN+U", "program": "dft", "energy_above_hull_meV_per_atom": 0, "magnetic_order": "ferrimagnetic", "kind_of_order_is_decided_in_this_method": false}, "notes_on_the_results": {"notes": ["Those differ slightly, which adds to the error of any difference between the runs, and can by itself fail a check.", "The slab, or the cell that it's set against, may not have kept the crystal's state of spins and orbitals. So its figures are unreliable, and none is given as a value.", "The remaining notes are on the crystal's structure and ground state.", "The magnetic order is undecided, since a last start reached a state below the one that is given, and no other orders were tried there.", "Relaxed from bonds that are long and short in turn from ion to ion, which the starting structure's symmetry forbids, the crystal reaches a state with opposed spins that lies 6.7 meV per Co or Mo atom below the state that is given, with a gap of about 1.7 eV. That shifts atoms by up to 0.05 Å, and the gain includes any tilts or other moves that come with it. So it would distort, and the values are the undistorted crystal's."], "on_the_method": {"known_error": "None applies, since it gives no value."}}, "run_times": {"this_property": ["The learned potential PET-OMat, first guess at the structure, which DFT may not use (8 atoms): 11 s on 4 vCPUs (AMD EPYC).", "The learned potential PET-OMat, screening and relaxations of candidate slabs, 3 runs (at most 96 atoms): from 1.9 min (1 face) to 6.3 min (14 faces) on 16 vCPUs, summing to 11 min.", "r²SCAN+U relaxation in a fixed cell, 11 runs (spin-polarised): from 19 s (8 atoms, 112 k-points, 5 steps) to 12 min (48 atoms, 8 k-points, cell with vacuum, 9 steps) on 16 vCPUs (Intel Xeon), summing to 32 min.", "r²SCAN+U single point, 5 runs (8 atoms, spin-polarised): from 19 s (112 k-points) to 54 s (288 k-points) on 4 vCPUs (Intel Xeon), summing to 2.5 min.", "r²SCAN+U single point, 11 runs (spin-polarised): from 12 s (16 atoms, 72 k-points) to 2.5 min (40 atoms, 36 k-points, cell with vacuum) on 16 vCPUs (Intel Xeon), summing to 13 min.", "r²SCAN+U single point with band energies, 2 runs (40 atoms, bands at 38 k-points, spin-polarised, cell with vacuum): 2.4 min (36 k-points) and 2.9 min (16 k-points) on 16 vCPUs.", "r²SCAN+U single point with band energies (8 atoms, 4×4×4 k-mesh, bands at 1 k-point, spin-polarised): 9 s on 4 vCPUs (Intel Xeon).", "HSE06 single point (8 atoms, 4×4×4 k-mesh, spin-polarised): 14 s on 16 vCPUs (AMD EPYC).", "HSE06 single point, 2 runs (24 atoms, spin-polarised, cell with vacuum): 27 min (16 k-points) and 28 min (9 k-points) on 16 vCPUs (Intel Xeon).", "r²SCAN+U single point, 2 runs (40 atoms, 16 k-points, spin-polarised, cell with vacuum): 10 to 25 min each on 16 vCPUs (Intel Xeon).", "r²SCAN+U relaxation in a fixed cell, 2 runs (24 atoms, spin-polarised, cell with vacuum): 7.4 min (16 k-points, 8 steps) and 30 min (12 k-points, 12 steps) on 16 vCPUs (Intel Xeon).", "r²SCAN+U relaxation in a fixed cell, with its SCF unconverged (24 atoms, 12 k-points, spin-polarised, cell with vacuum): 3.6 min on 16 vCPUs (Intel Xeon).", "Together these used 51 vCPU-hours.", "These runs were for 5 cuts of its faces together."]}}